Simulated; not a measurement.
{"material": "Zn(0001) on TaN-ended Ta₂N(11−21) (ε-Fe₂N structure)", "family": "metal films on conducting carbides and nitrides", "design": {"metal": "Zn(0001)", "substrate": "Ta2N(11-21):TaN"}, "interface": "Zn(0001) on TaN-ended Ta₂N(11−21) (ε-Fe₂N structure)", "metal_structure": "hcp", "model": "A clean film on a clean face, at 0 K. It is strained to a common cell with at least six of its atoms to a layer, and never to a smaller one or a multiple of that, even where the two lattices match, so it usually meets the face at many different sites. The work of adhesion is the work to part them, or twice the metal's surface energy if that is less. The contact angle follows from it by the Young–Dupré equation.", "method": "r²SCAN+rVV10 with PAW at 450 eV, in the DFT code. The learned potential PET-MAD searched for the face's reconstruction and the film's placing, and DFT relaxed the lowest that it found, with the ceramic's lower half held and the film's outer layers rigid. There is no dipole correction. The metal's surface energy is for the film's own strain, by r²SCAN+rVV10, with its own PAW datasets and a smooth cutoff centred on 360 eV. The crystal was strained in the plane as the film is, and its planes' spacing was relaxed. A slab of eight such planes, with one cell in the plane and so no room to reconstruct, was relaxed along its normal, and counted from that crystal. Left free, its planes had moved sideways by under 0.5 Å. With no strain that method gives 0.58 J/m², against 0.58 at 450 eV in the DFT code. Each material's crystal, the ceramic's surface energy and an insulator's band edges were calculated once beforehand, and aren't among this design's timed runs. The crystals and edges are from the DFT code, and a surface energy whose method isn't given above is from the DFT code.", "check_against_measurements": {"summary": "The work of adhesion was compared with published wetting, mostly read at second hand (Samsonov 1980, Xiao 1996, Nicholas 1998, Frage 2002, and others). Nearly all is of liquid drops, whose works were divided by 0.78, the median ratio of the liquids' measured tensions to the calculated surface energies. Only six pairs on these crystals were scored, too few for a verdict. Changes between Ag, Cu, Co and Ni on TiN were 0.89 J/m² off, against 1.68 for predicting none. The one change of substrate was 2.7 J/m² off, against a single doubtful angle for Co on ZrN, so the least change is supported only for a change of metal. On TiN and TiC, Ag, Cu, Co and Sn came out 0.5 to 1.2 J/m² too high. Pairs that reacted in the laboratory or were disputed were left out, though some are allowed here, such as Co on TiC. The angle was not scored, and the height is unchecked. Those six are all on the rock salt structure. Two that were found later, Cu on Mo₂C and Ag on Ti₂SnC, were missed by 0.1 and 0.2 J/m². The second was calculated to wet fully, so its value is just twice silver's surface energy. The other structures are unchecked, as are films of Sb, Bi and compounds.", "properties": {"work of adhesion": {"bar": "missed, with an error in a change of 1.30 J/m² where at most 0.45 was allowed, on 4 independent changes where 8 were needed", "least_change_taken_as_resolved": "1.5 J/m²"}}}, "warnings": ["This face's ending names its highest atoms, or an ionic crystal's highest cation, which needn't make up its whole outer plane."], "caution": "Some of these results are doubtful; see the notes after them.", "work_of_adhesion_J_per_m2": 1.41, "work_to_part_J_per_m2": 2.58, "work_to_part_before_sides_relax_J_per_m2": 3.29, "work_to_part_by_PET_MAD_J_per_m2": 2.39, "given_back_as_sides_relax_J_per_m2": {"film": 0.33, "ceramic": 0.38}, "contact_angle_degrees": 0, "metal_surface_energy_J_per_m2": 0.71, "ceramic_surface_energy_mean_of_both_faces_J_per_m2": 2.89, "first_layer_above_highest_ceramic_atom_angstrom": 2.18, "first_layer_to_nearest_ceramic_atom": {"Zn–Ta": {"least_angstrom": 2.69, "mean_angstrom": 2.76, "film_atoms": 8, "film_atoms_near_the_least": 8, "near_means_within_angstrom": 0.35}, "Zn–N": {"least_angstrom": 2.96, "mean_angstrom": 3.3, "film_atoms": 8, "film_atoms_near_the_least": 5, "near_means_within_angstrom": 0.35}}, "in_the_top_angstrom_of_a_cell_of_the_bare_face": "2 N and 6 Ta", "area_angstrom2": 51.1, "film_principal_strains": [0.0667, 0.0084], "angle_as_laid_between_film_shortest_in_plane_bond_and_face_shortest_repeat_degrees": 19.3, "k_mesh": [4, 4, 1], "crystals": ["Ta₂N is indexed in P-31m, with a = 5.279 Å, c = 4.921 Å, as DFT relaxed it. It started from the Materials Project's entry mp-1079438, which PET-MAD relaxed first."], "structure_relaxed_by_PET_MAD": {"cell_angstrom": [[7.217, 0.0, 0.0], [-1.424, 7.075, 0.0], [0.0, 0.0, 28.229]], "elements": ["Ta", "Ta", "Ta", "N", "Ta", "Ta", "Ta", "N", "N", "Ta", "Ta", "Ta", "N", "Ta", "Ta", "Ta", "N", "N", "Ta", "Ta", "Ta", "N", "Ta", "Ta", "Ta", "N", "N", "Ta", "Ta", "Ta", "N", "Ta", "Ta", "Ta", "N", "N", "Zn", "Zn", "Zn", "Zn", "Zn", "Zn", "Zn", "Zn", "Zn", "Zn", "Zn", "Zn", "Zn", "Zn", "Zn", "Zn", "Zn", "Zn", "Zn", "Zn", "Zn", "Zn", "Zn", "Zn", "Zn", "Zn", "Zn", "Zn", "Zn", "Zn", "Zn", "Zn"], "positions_angstrom": [[3.65, 2.987, 13.596], [1.628, 0.497, 13.456], [5.577, 5.236, 13.64], [0.442, 5.516, 13.339], [0.642, 3.426, 13.272], [2.577, 5.74, 13.255], [6.004, 0.994, 13.372], [5.729, 3.152, 13.35], [2.151, 2.202, 12.295], [0.307, 5.637, 11.244], [5.58, 3.292, 11.233], [3.685, 0.941, 11.304], [5.79, 1.164, 11.186], [4.572, 6.127, 10.962], [0.672, 1.414, 10.916], [2.617, 3.753, 10.896], [2.195, 0.205, 9.929], [6.025, 4.895, 9.902], [5.608, 1.317, 8.951], [2.253, 6.033, 8.95], [0.323, 3.676, 8.95], [2.437, 3.913, 8.749], [2.63, 1.798, 8.577], [4.566, 4.19, 8.512], [-0.744, 6.535, 8.568], [6.233, 2.823, 5.509], [4.171, 0.513, 7.636], [2.252, 4.109, 6.603], [0.334, 1.699, 6.528], [4.216, 6.408, 6.634], [-0.888, 6.657, 6.272], [-0.627, 4.531, 6.443], [1.23, 6.898, 6.319], [4.594, 2.221, 6.433], [2.696, 5.732, 5.5], [2.428, 1.993, 6.25], [7.884, 11.604, 15.701], [9.753, 13.248, 15.695], [7.284, 9.201, 15.671], [10.19, 10.686, 16.158], [5.419, 11.353, 16.064], [4.936, 13.933, 15.888], [9.488, 7.882, 15.244], [11.846, 8.794, 16.089], [6.877, 10.942, 18.142], [9.271, 11.917, 18.189], [6.468, 8.293, 18.116], [8.97, 9.161, 18.008], [11.522, 10.103, 18.243], [4.637, 12.747, 18.187], [7.146, 13.593, 17.47], [11.041, 7.418, 18.129], [7.762, 12.151, 20.359], [10.29, 13.036, 20.359], [7.394, 9.498, 20.359], [9.922, 10.382, 20.359], [5.234, 11.267, 20.359], [5.602, 13.92, 20.359], [9.554, 7.729, 20.359], [12.082, 8.614, 20.359], [6.796, 10.972, 22.729], [9.325, 11.856, 22.729], [6.429, 8.319, 22.729], [8.957, 9.203, 22.729], [11.485, 10.088, 22.729], [4.636, 12.741, 22.729], [7.164, 13.625, 22.729], [11.117, 7.435, 22.729]]}, "structure_relaxed_by_DFT": {"cell_angstrom": [[7.217, 0.0, 0.0], [-1.424, 7.075, 0.0], [0.0, 0.0, 28.229]], "elements": ["Ta", "Ta", "Ta", "N", "Ta", "Ta", "Ta", "N", "N", "Ta", "Ta", "Ta", "N", "Ta", "Ta", "Ta", "N", "N", "Ta", "Ta", "Ta", "N", "Ta", "Ta", "Ta", "N", "N", "Ta", "Ta", "Ta", "N", "Ta", "Ta", "Ta", "N", "N", "Zn", "Zn", "Zn", "Zn", "Zn", "Zn", "Zn", "Zn", "Zn", "Zn", "Zn", "Zn", "Zn", "Zn", "Zn", "Zn", "Zn", "Zn", "Zn", "Zn", "Zn", "Zn", "Zn", "Zn", "Zn", "Zn", "Zn", "Zn", "Zn", "Zn", "Zn", "Zn"], "positions_angstrom": [[3.619, 2.998, 13.61], [1.617, 0.51, 13.46], [5.6, 5.23, 13.581], [0.459, 5.529, 13.366], [0.628, 3.42, 13.282], [2.582, 5.71, 13.207], [5.982, 0.979, 13.325], [5.715, 3.128, 13.36], [2.151, 2.194, 12.269], [0.328, 5.626, 11.241], [5.574, 3.309, 11.241], [3.676, 0.936, 11.289], [5.785, 1.174, 11.174], [4.574, 6.12, 10.926], [0.671, 1.428, 10.919], [2.671, 3.746, 10.894], [2.176, 0.21, 9.931], [6.057, 4.917, 9.897], [5.608, 1.317, 8.951], [2.253, 6.033, 8.95], [0.323, 3.676, 8.95], [2.437, 3.913, 8.749], [2.63, 1.798, 8.577], [4.566, 4.19, 8.512], [-0.744, 6.535, 8.568], [6.233, 2.823, 5.509], [4.171, 0.513, 7.636], [2.252, 4.109, 6.603], [0.334, 1.699, 6.528], [4.216, 6.408, 6.634], [-0.888, 6.657, 6.272], [-0.627, 4.531, 6.443], [1.23, 6.898, 6.319], [4.594, 2.221, 6.433], [2.696, 5.732, 5.5], [2.428, 1.993, 6.25], [7.823, 11.652, 15.69], [9.783, 13.184, 15.624], [7.344, 9.198, 15.687], [10.106, 10.575, 16.161], [5.342, 11.305, 15.995], [4.978, 13.885, 15.869], [9.5, 7.826, 15.251], [11.904, 8.772, 16.02], [6.843, 10.923, 18.096], [9.243, 11.905, 18.142], [6.448, 8.275, 18.078], [8.936, 9.134, 18.008], [11.506, 10.082, 18.196], [4.569, 12.728, 18.123], [7.146, 13.556, 17.573], [11.052, 7.411, 18.069], [7.742, 12.135, 20.298], [10.27, 13.019, 20.298], [7.374, 9.482, 20.298], [9.902, 10.366, 20.298], [5.214, 11.251, 20.298], [5.582, 13.904, 20.298], [9.534, 7.713, 20.298], [12.062, 8.598, 20.298], [6.777, 10.956, 22.669], [9.305, 11.84, 22.669], [6.409, 8.303, 22.669], [8.937, 9.187, 22.669], [11.465, 10.072, 22.669], [4.616, 12.725, 22.669], [7.144, 13.609, 22.669], [11.097, 7.419, 22.669]]}, "work_of_adhesion_is_capped": "The calculated work to part is larger than the metal's own work of cohesion, so the work of adhesion is the latter. The work to part is the interface's, and a margin of under about 0.1 J/m² doesn't settle which would break first.", "notes_on_the_results": {"warnings": ["To fit the cell, the film's area is enlarged by over 5%. The metal's surface energy is that strained film's. The comparison with measurements used unstrained ones, so it doesn't test this one.", "The work to part, the contact angle and any cap on the work of adhesion are the strained film's too. A thick film or a drop would shed the strain, and its values would need a less strained cell."]}, "run_times": ["search of a film's placings with PET-MAD (68 atoms): 73 s on 16 vCPUs (AMD EPYC).", "r²SCAN+rVV10 relaxation of a slab, 5 runs (32 to 68 atoms): 30 to 294 s each on 16 vCPUs (AMD EPYC, Intel Xeon).", "r²SCAN+rVV10 relaxation of a metal's crystal and slab, 4 runs (2 to 8 atoms): 11 to 37 s each on 16 vCPUs (AMD EPYC, Intel Xeon)."]}